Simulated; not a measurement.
{"step": "N2H4* → NH2NH* + H*", "covered_by": "Me-amd*, 4 in the cell, or 2.4 a nm²", "abbreviations": {"Me-amd": "N,N'-dimethylacetamidinate, C4H9N2"}, "face": "Ru(10-15)", "about": "Part of a network of reactions for the thermal atomic layer deposition of Ru on itself. The slab was cut from the crystal at rev-vdW-DF2's lattice (a = 2.711, c = 4.276 Å), and is 7.2 Å thick, with its lowest 50% of atoms held. It has narrow (0001) terraces, between steps of both close-packed sorts. In rev-vdW-DF2's tests of this slab with Cl, CO and an adatom, a finer k-mesh than the energies' moved an energy of adsorption by up to 0.01 eV (0.6%), a wider cell (where the site was the same) by 0.01 eV (0.6%), and more held layers by 0.13 eV (7.0%), where the percentages are of those energies' mean size.", "method": "Plane-wave PAW DFT in our DFT code. rev-vdW-DF2 made the structures and vibrations, from starts that learned potentials proposed, and r²SCAN+rVV10, optB88-vdW and RPBE are single points on those structures. optB88-vdW is close kin to rev-vdW-DF2, so their agreement shows little. RPBE has no dispersion, so it binds large fragments too weakly, to the slab and to each other. A star marks what is adsorbed. Energies are electronic, with no zero-point energy unless they say so. PET-MAD ran with D3 dispersion. The slab is Ru100, with its lowest 50 atoms held, in a cell of 1.69 nm² by 25 Å, with a dipole correction. Its k-mesh is 2×2 shifted for structures and 2×2 shifted for energies, which are extrapolated from a Gaussian smearing of 0.2 eV. Each energy had a search for lower electronic states. rev-vdW-DF2's also tested for a magnet, and the other methods have spin only where it found one. In a bond or a structure the slab's atoms are marked (s) and the layer's (l), and z is from the slab's highest atom under the layer alone. Atoms count as bonded within 1.22 times the sum of their covalent radii plus 0.1 Å, and hollows of different stacking aren't told apart. Wavenumbers are with the slab held still, so by the reduced mass the stretch of a bond to one of its atoms is too low, by up to about half where that atom is much the lighter. The layer is held still too, so the stretch of a heavy atom's bond to one of its light atoms can be several times too low. The layer's copies are spectators, and whatever the equation names is added to them. Every structure has that same count, which stay whole on the slab but are arranged anew, and its energy is taken against the layer alone, as its own search arranged it, which needn't be the lowest way. What is added can squeeze the spectators into the rest of a small cell, which can cost more than on a wide face at this coverage. Only a metal atom that is added, bare or in a complex, may bond to spectators, and not if one of its ligands is their like. Any other bond to one counts as another species, and so as another step. Whether such a layer would form, or last at a process's temperature, isn't tested here. Each reactant and product is at its lowest found, in a cell of its own with the whole layer.", "the_layer_alone_in_rev-vdW-DF2": {"copies_by_their_bonds": {"N to 1 Ru (×2)": 4}}, "search": "The learned potential PET-MAD began 18 scans and 40 guesses with the bonds half made, tried tops in 64 further arrangements of the spectators, and refined the lowest. DFT tried 3 of its lowest paths, and a lower one may exist. Moves between sites, of the spectators too, are taken to be faster than the step.", "known_errors": ["Against 15 barriers of small molecules on Ru, Rh, Ir and NiAl, derived from measurements (three are those of functionals that match molecular beams, one of them RPBE), the mean absolute error was 0.41 eV (46% of the mean size) in rev-vdW-DF2, 0.50 (55%) in r²SCAN+rVV10, 0.35 (39%) in optB88-vdW and 0.16 (18%) in RPBE. On average rev-vdW-DF2 put the 7 from the gas 0.56 eV (77%) too low, the 5 splittings on the surface 0.29 eV (31%) too low and the 3 recombinations 0.28 eV (22%) too high. In rev-vdW-DF2, 29 differences between them of over 0.2 eV (0.87 on average) were 58% off, and 86% had the right sign. So rev-vdW-DF2 missed our pass mark (0.2 eV and 25%, with differences under 50% off and 85% right in sign). RPBE met it. Trends between faces are barely tested. No measured case had a halogen, a precursor or a large ligand, or was on Mo or a silicide.", "That check is of clean faces. Among spectators only two values were checked, water's binding among O on Ru and CO's barrier to burning among O on Rh (with 0.44 of a layer, against the measured 0.5), and the mean absolute error was 0.18 eV (20% of the mean size) in rev-vdW-DF2, 0.33 (37%) in r²SCAN+rVV10, 0.18 (21%) in optB88-vdW and 0.27 (30%) in RPBE. These are too few for a pass.", "A lower arrangement may exist. A fragment that is no step's reactant has seldom had such a start.", "Of 161 random states and tops on covered faces, a search twice as long from another seed found one lower by over 0.1 eV for 29 (18%), by 1.12 eV at most, and only a higher one for 25. It found one for 1 of the 2 that had none.", "In 14 random cases with no spin in the narrower cells, VASP's r²SCAN+rVV10 gave the saddles' heights over their two ends within 0.008 eV of this program's on average (1.0% of their mean size), and 0.04 eV at worst."], "outcome": "The top is a saddle that was converged on DFT's forces, with a negative curvature along its mode. DFT relaxations from its two sides gave the structures before and after it. Those could stop at 0.05 eV/Å, so either may be a shelf and no true minimum.", "top_above_the_reactants_eV": {"covered": {"rev-vdW-DF2": 0.81, "r²SCAN+rVV10": 0.86, "optB88-vdW": 0.89, "RPBE": 1.08, "range": "0.27 eV, 30% of their mean size (0.08 eV without RPBE)"}, "clean": {"rev-vdW-DF2": 0.68, "r²SCAN+rVV10": 0.74, "optB88-vdW": 0.71, "RPBE": 0.81}}, "top_above_the_free_molecule_eV": {"covered": {"rev-vdW-DF2": -0.64, "r²SCAN+rVV10": -0.75, "optB88-vdW": -0.56, "RPBE": 0.8, "range": "1.55 eV, 225% of their mean size (0.19 eV without RPBE)", "signs": "differ, but only by RPBE's"}, "clean": {"rev-vdW-DF2": -1.37, "r²SCAN+rVV10": -1.5, "optB88-vdW": -1.28, "RPBE": -0.39}}, "top_above_the_products_eV": {"covered": {"rev-vdW-DF2": 1.13, "r²SCAN+rVV10": 1.34, "optB88-vdW": 1.0, "RPBE": 0.79, "range": "0.55 eV, 52% of their mean size (0.34 eV without RPBE)"}, "clean": {"rev-vdW-DF2": 1.23, "r²SCAN+rVV10": 1.36, "optB88-vdW": 1.23, "RPBE": 1.21}}, "reaction_energy_eV": {"covered": {"rev-vdW-DF2": -0.32, "r²SCAN+rVV10": -0.48, "optB88-vdW": -0.11, "RPBE": 0.29, "range": "0.77 eV, 257% of their mean size (0.37 eV without RPBE)", "signs": "differ, but only by RPBE's"}, "clean": {"rev-vdW-DF2": -0.56, "r²SCAN+rVV10": -0.62, "optB88-vdW": -0.52, "RPBE": -0.41}}, "rise_of_the_top_from_the_clean_face_eV": {"rev-vdW-DF2": 0.73, "r²SCAN+rVV10": 0.75, "optB88-vdW": 0.72, "RPBE": 1.18, "range": "0.46 eV, 54% of their mean size (0.03 eV without RPBE)", "signs": "agree"}, "rates": {"about": "By transition-state theory, at kT/h over the highest in free energy of the top and the two sides, with no tunnelling, diffusion or count of equivalent paths. Where two fragments meet, a constant is per site, and is to be multiplied by both coverages. The adsorbate's atoms vibrate harmonically on a rigid slab, with imaginary modes and those under 50 cm⁻¹ raised to that, which understates the entropy of what is loosely bound. They leave out the layer's own vibrations and the entropy of its arrangements.", "°C": [200, 300, 400], "forward": {"rev-vdW-DF2_zero_point_change_to_the_top_eV": -0.25, "rev-vdW-DF2_prefactor_over_the_top_at_300_°C_per_s": "1.1e+13", "log10_rate_constant_per_s": {"rev-vdW-DF2": [7.0, 8.1, 8.9], "r²SCAN+rVV10": [6.5, 7.7, 8.6], "optB88-vdW": [6.2, 7.4, 8.4], "RPBE": [4.1, 5.7, 6.9], "range": [2.9, 2.4, 2.0], "range_without_RPBE": [0.8, 0.7, 0.5]}}, "backward": {"rev-vdW-DF2_zero_point_change_to_the_top_eV": -0.08, "rev-vdW-DF2_prefactor_over_the_top_at_300_°C_per_s": "2.8e+13", "log10_rate_constant_per_s": {"rev-vdW-DF2": [2.2, 4.2, 5.7], "r²SCAN+rVV10": [0.0, 2.4, 4.1], "optB88-vdW": [3.6, 5.4, 6.7], "RPBE": [5.8, 7.2, 8.2], "range": [5.8, 4.8, 4.1], "range_without_RPBE": [3.6, 3.0, 2.6]}}, "from_the_gas": {"about": "Of an ideal gas that is trapped at every collision, and then either leaves or takes this step, on 15 sites a nm². It assumes a free way to where the path begins, which may be a ready hole in the layer, so the real chance may be orders of magnitude lower.", "collisions_per_site_and_s_at_10_Pa": [14000.0, 13000.0, 12000.0], "log10_chance_per_collision_if_the_way_in_is_free": {"rev-vdW-DF2": [0.0, 0.0, 0.0], "r²SCAN+rVV10": [0.0, 0.0, 0.0], "optB88-vdW": [0.0, 0.0, 0.0], "RPBE": [-11.0, -9.8, -8.8], "range": [11.0, 9.8, 8.8], "range_without_RPBE": [0.0, 0.0, 0.0]}}}, "in_rev-vdW-DF2": {"apart": {"N2H4*": "N to 1 Ru (×2)", "H*": "H to 3 Ru", "NH2NH*": "N to 2 Ru; N to 1 Ru"}, "along_the_path": {"before": {"eV_against_the_top_on_the_structures_mesh": -0.5, "parting_N1–H3_Å": 1.05, "bonded": "N to 1 Ru (×2)"}, "top": {"eV_against_the_top_on_the_structures_mesh": 0.0, "parting_N1–H3_Å": 1.49, "bonded": "N to 1 Ru (×2); H to 1 Ru"}, "after": {"eV_against_the_top_on_the_structures_mesh": -1.03, "parting_N1–H3_Å": 2.93, "bonded": "N to 1 Ru (×2); H to 3 Ru"}}, "at_the_top": {"bonds_to_the_slab_Å": {"N1–Ru(s)": [2.09], "H3–Ru(s)": [1.96], "N4–Ru(s)": [2.2]}, "own_bonds_Å": {"N1–H2": 1.03, "N1–N4": 1.45, "N4–H5": 1.03, "N4–H6": 1.04}, "bader_charge_e": -0.24, "bader_charges_e": {"N1": -0.66, "H2": 0.34, "H3": 0.06, "N4": -0.7, "H5": 0.36, "H6": 0.36}, "work_function_eV": {"the_layer_alone": 2.95, "with_it": 2.67}, "wavenumbers_cm-1": "1225i 133 188 210 343 422 501 540 827 902 964 1043 1198 1276 1512 3079 3279 3365", "to_the_nearest_spectators_Å": ["H2–H(l) 2.15", "N4–H(l) 2.58", "H2–H(l) 2.62"], "structure_Å": "N1 0.00 0.00 1.09; H2 -0.56 0.29 1.90; H3 -1.00 -0.62 0.18; N4 0.82 -1.15 1.40; H5 1.22 -1.08 2.34; H6 0.26 -2.02 1.30; Ru(s) 1.08 1.25 -0.19; Ru(s) -0.95 0.21 -1.59; Ru(s) 2.35 -1.07 -0.18; H(l) -0.14 2.04 3.10; H(l) 2.11 -3.16 2.37; H(l) -2.77 -0.49 3.07"}}, "notes": ["Some of the clean face's values are from a cell of another width."], "doubts": ["The barrier to getting through the layer from the gas has no estimate here, and may be what limits this step."], "run_times": ["a search for a fragment's layers with the learned potential PET-MAD (220 atoms): 7,335 s on 16 vCPUs (AMD EPYC).", "anneals by molecular dynamics, and relaxations with a learned potential, and not DFT (160 atoms): 135 s on one shared H100.", "relaxations with a learned potential, and not DFT (160 atoms): 3 s on one shared H100.", "rev-vdW-DF2 relaxation of a slab in our DFT code, 4 runs (160 atoms): 774 to 1,105 s each on 16 vCPUs (AMD EPYC).", "rev-vdW-DF2 single point on a slab in our DFT code, with a search for lower electronic states, 3 runs (160 to 166 atoms): 194 to 1,292 s each on 16 vCPUs (AMD EPYC, Intel Xeon).", "a search for a fragment's poses with the learned potential PET-MAD (106 atoms): 258 s on 16 vCPUs (AMD EPYC).", "a search for a step's saddles with the learned potential PET-MAD, 2 runs (106 to 166 atoms): 993 to 2,348 s each on 16 vCPUs (Intel Xeon).", "a search for a fragment's poses among spectators with the learned potential PET-MAD (166 atoms): 1,204 s on 16 vCPUs (AMD EPYC).", "rev-vdW-DF2 search for a saddle and its ends in our DFT code, with the learned potential PET-MAD choosing the steps (166 atoms): 3,303 s on 16 vCPUs (Intel Xeon).", "r²SCAN+rVV10 single point on a slab in our DFT code, with a search for lower electronic states, 2 runs (160 to 166 atoms): 316 to 773 s each on 16 vCPUs (AMD EPYC, Intel Xeon).", "optB88-vdW single point on a slab in our DFT code, with a search for lower electronic states, 2 runs (160 to 166 atoms): 80 to 155 s each on 16 vCPUs (AMD EPYC, Intel Xeon).", "RPBE single point on a slab in our DFT code, with a search for lower electronic states, 2 runs (160 to 166 atoms): 51 to 57 s each on 16 vCPUs (AMD EPYC).", "rev-vdW-DF2 force constants of an adsorbate by finite differences in our DFT code (166 atoms): 1,598 s on 16 vCPUs (AMD EPYC)."]}